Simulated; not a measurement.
{"film": "amorphous In–Ga–Zn oxide (In:Ga:Zn = 10:1:1)", "defect": "two H in an oxygen vacancy", "method": "Plane-wave PAW DFT in VASP 6.6.1, with the potentials In_d, Ga_d_GW, Zn, O and H, at 450 eV, in a periodic amorphous cell of about 72 metal atoms, made self-consistent at the one k-point (¼, ¼, ¼). Each run begins with a rough one in PBEsol, which in a charged cell gives a BRMIX warning, as it starts from neutral atoms. Every run is a single point at a structure that r²SCAN relaxed in our DFT code, in a cell that a learned potential had quenched. A defect's structure is a minimum from a search about one site. It needn't be the lowest there, nor its charge the stable one. The cell has one defect for about 100 O, and a uniform background cancels any charge. Its O are matched to the perfect film's by the least movement, which also names any vacant site, and a distance from the defect is from the nearest of that site and its H. r²SCAN and LAK are meta-GGAs, and HSE06 is a screened hybrid. A quadrupole coupling, as NMR sees it, is C_Q = eQV_zz/h, where V_zz is the largest principal value in size of the electric field gradient at the nucleus, with the atoms at rest and no spin. η is that tensor's asymmetry, from 0 to 1, and near 1 the sign of C_Q means little. Q is 2.85783 for ²H, −25.58 for ¹⁷O, 772 for ¹¹⁵In, 107 for ⁷¹Ga and 122 for ⁶⁷Zn, in mb (Pyykkö, Mol. Phys. 116, 1328, 2018), the last good to 8%. The cores are frozen, so their polarisation is left out. The atoms described are any H, any hydroxyl's O, the nearest metal to any H on metal and, where electrons are trapped, the nearby metal or pair of metals whose spheres gain most s electrons in r²SCAN. Beside an H, those must also match the metals that hold the electrons in our DFT code. If that leaves no O or no metal, the most changed one is added, which is that within 4 Å whose 1s level the defect moves most, up or down. In, Ga and Zn count as bonded to O within 2.65, 2.35 and 2.5 Å, and to H within 2.45, 2.2 and 2.25, and H to O within 1.3.", "film's_making": "The film is modelled by 7 cubic, periodic and stoichiometric cells of 177 atoms, with no surface and no hydrogen of their own. A learned potential cooled each from a melt, at 30 K/ps from 1,900 to 700 K, at no pressure. Most compositions were cooled more slowly, but those like this one then tend to crystallise. 1 more of this film's cells was dropped for beginning to crystallise. r²SCAN relaxed the cells to zero pressure, though a cube keeps a shear stress of about 1 GPa, and aged them: it put a vacancy (neutral, and +2) or a proton at each O, or a hydride beside each metal atom, relaxed, undid that and relaxed again, and kept any form that was over 0.04 eV lower with no O–O or metal–metal bond. A wider search can still find lower ones. A sputtered or ALD film isn't made so, and its structure may differ.", "known_errors": "Against PySCF's r²SCAN with all electrons in 11 small molecules, the gradients at In, Ga and Zn were on average 10 to 12% too small with the usual potentials, and 2 to 4% with semicore ones, which free the next s and p shells. With either they were about 4% too small at O, and 3% too large at H. In four cells of amorphous InGaZnO₄, semicore potentials raised In's by 10%, Ga's by 9% and Zn's by 4%. No value here is corrected for that. In five defects' cells with the usual potentials, a cutoff of 600 eV or four k-points moved an element's in r²SCAN by under 1% on average. No larger cell was tried, and no second code has repeated a film.", "lab_check": "Against seven measured couplings of Zn, Ga and O in crystalline oxides and hydroxides, r²SCAN's median miss was 20%, which misses our bar of 15%, LAK's 20% and HSE06's 18%. r²SCAN's were 20 to 26% too small at three Ga, 43% at the one Zn, and up to 17% too large at three O. With semicore potentials, which we tried afterwards, its median miss was 18%. We found none at In or H, or in a film.", "series": "Quadrupole couplings: pairs of H in oxygen vacancies in amorphous In–Ga–Zn oxide (In:Ga:Zn = 10:1:1)", "cell": {"name": "cell 7, site 116", "atoms_with_no_defect": "In60 Ga6 Zn6 O105", "side_Å": 13.43, "film's_density_g/cm³": 6.57}, "charge": "0", "hydrogen_is": "two H on metals", "metals_about_the_vacant_site_in_the_perfect_film": "In3Ga", "atoms_within_4_Å_of_the_defect_or_described_below,_by_their_numbers_in_this_cell,_xyz_in_Å": "the vacant site: -1.68 0.76 -1.60; H 176: 0.00 0.00 0.00; H 177: -1.51 1.17 -1.84; Ga 62: -2.03 2.37 -0.88; In 51: -1.09 -1.20 -0.61; In 16: -0.58 0.59 -3.72; In 32: -3.88 0.14 -2.58; O 87: -0.53 -1.27 -2.68; O 96: -3.97 2.06 -1.67; O 156: -3.09 -1.45 -1.39; O 106: 0.87 1.29 2.20; O 81: -0.14 2.82 -0.19; O 168: -2.71 0.60 -4.24; O 74: -2.52 2.09 0.89; In 5: 2.86 -0.40 0.94; O 129: 1.50 -1.50 2.17; O 84: 2.31 -1.90 -0.55; In 22: 1.51 2.30 -1.32; O 139: -2.58 -1.00 1.29; O 104: -2.19 4.13 -1.44; O 75: -0.76 -2.92 0.76; O 160: -0.82 2.51 -4.59; O 77: 1.42 1.29 -3.19; O 78: 3.02 0.83 -0.84; Zn 68: 1.31 -3.02 0.68; In 26: -0.69 2.57 2.07; Ga 65: -1.71 -2.29 2.30; In 12: 0.84 -0.14 3.70; O 99: 0.88 4.13 -2.53; Zn 71: -4.18 -1.59 0.24; Zn 70: -2.57 2.26 -5.42; O 164: -4.98 0.22 0.59; In 58: -4.06 4.19 -2.45", "about_this_form": ["The film doesn't go back once this defect is undone, so its changes include a lasting rearrangement."], "nuclei": [{"nucleus": "²H of atom 176", "is": "an H on metal", "neighbours_(and_how_many_O_each_metal_has)": "In at 1.73 Å (4 O); nearest O at 2.69 and 2.83 Å", "C_Q_MHz": {"r²SCAN": 0.059, "LAK": 0.062, "HSE06": 0.059}, "η": {"r²SCAN": 0.02, "LAK": 0.02, "HSE06": 0.02}}, {"nucleus": "²H of atom 177", "is": "an H on metal", "neighbours_(and_how_many_O_each_metal_has)": "Ga at 1.62 Å (4 O), In at 2.17 Å (5 O); nearest O at 2.62 and 2.71 Å", "C_Q_MHz": {"r²SCAN": 0.07, "LAK": 0.073, "HSE06": 0.072}, "η": {"r²SCAN": 0.08, "LAK": 0.08, "HSE06": 0.1}}, {"nucleus": "¹⁷O of atom 139", "is": "the most changed O within 4 Å", "neighbours_(and_how_many_O_each_metal_has)": "Ga at 1.85 Å (4 O), Zn at 1.99 Å (4 O), In at 2.17 Å (6 O), In at 2.43 Å (4 O)", "from_the_defect_Å": 3.06, "in_the_perfect_film": "Ga at 1.87 Å (4 O), Zn at 1.99 Å (4 O), In at 2.26 Å (5 O), In at 2.26 Å (6 O)", "moved_from_there_Å": 0.36, "in_the_perfect_film_in_r²SCAN": {"C_Q_MHz": -1.18, "η": 0.78}, "C_Q_MHz": {"r²SCAN": 1.8, "LAK": 1.64, "HSE06": 1.9}, "η": {"r²SCAN": 0.89, "LAK": 0.87, "HSE06": 0.97}}, {"nucleus": "¹¹⁵In of atom 51", "is": "the nearest metal to an H on metal", "neighbours": "O at 2.15, 2.17, 2.22 and 2.43 Å; H at 1.73 Å; nearest metal Ga at 3.17 Å", "from_the_defect_Å": 1.73, "in_the_perfect_film": "O at 2.05, 2.14, 2.16, 2.18 and 2.26 Å; nearest metal Zn at 3.03 Å", "moved_from_there_Å": 0.45, "in_the_perfect_film_in_r²SCAN": {"C_Q_MHz": 285, "η": 0.55}, "C_Q_MHz": {"r²SCAN": -395, "LAK": -389, "HSE06": -410}, "η": {"r²SCAN": 0.84, "LAK": 0.83, "HSE06": 0.84}}, {"nucleus": "⁷¹Ga of atom 62", "is": "the nearest metal to an H on metal", "neighbours": "O at 1.85, 1.86, 2.06 and 2.11 Å; H at 1.62 Å; nearest metal In at 3.07 Å", "from_the_defect_Å": 1.62, "in_the_perfect_film": "O at 1.84, 1.85, 1.86, 2.01 and 2.21 Å; nearest metal In at 3.06 Å", "moved_from_there_Å": 0.1, "in_the_perfect_film_in_r²SCAN": {"C_Q_MHz": 19.2, "η": 0.71}, "C_Q_MHz": {"r²SCAN": 17.9, "LAK": 18.1, "HSE06": 18.3}, "η": {"r²SCAN": 0.34, "LAK": 0.31, "HSE06": 0.32}}], "other_atoms_within_4_Å": {"columns": "the atom (and its neighbours), its distance from the defect in Å, C_Q in MHz in the perfect film in r²SCAN, the same here in r²SCAN, LAK and HSE06, and η here in r²SCAN", "rows": ["In 16 (5 O and 1 H, was 6 O) 2.17 -166 -178 -177 -194 0.86", "In 32 (5 O) 2.49 220 150 148 158 0.54", "O 87 (In3) 2.57 -5.06 4.71 4.25 5.06 0.34", "O 96 (In3Ga) 2.62 1.73 -1.61 -1.41 -1.79 0.16", "O 156 (In3Zn) 2.63 1.27 1.65 1.62 1.74 0.39", "O 106 (In2Ga) 2.69 2.92 3.65 3.44 3.77 0.37", "O 81 (In3Ga) 2.71 -2.74 -2.71 -2.54 -2.86 0.14", "O 168 (In3Zn) 2.74 3.04 -1.27 -1.14 1.43 0.97", "O 74 (In3Ga) 2.94 -2.24 -2.55 -2.45 -2.66 0.30", "In 5 (5 O) 3.03 -184 200 198 212 0.85", "O 129 (In3Zn) 3.04 3.22 3.34 3.18 3.44 0.19", "O 84 (In2Zn, was In3Zn) 3.04 2.03 1.60 1.50 1.69 0.73", "In 22 (5 O) 3.05 162 190 187 201 0.68", "O 104 (In2Ga) 3.06 4.71 4.59 4.15 4.93 0.20", "O 75 (In2GaZn) 3.11 -2.46 -2.89 -2.85 -2.92 0.43", "O 160 (In2Zn) 3.14 3.43 4.65 4.22 4.96 0.15", "O 77 (In4) 3.23 -1.01 -0.82 -0.68 -0.94 0.35", "O 78 (In4) 3.24 2.20 -2.67 -2.52 -2.78 0.94", "Zn 68 (5 O, was 4 O) 3.37 26.2 12.6 12.8 12.7 0.87", "In 26 (6 O) 3.37 -375 -428 -425 -451 0.37", "Ga 65 (4 O) 3.66 17.9 12.7 12.7 13.2 0.79", "In 12 (6 O) 3.79 -234 233 232 245 0.74", "O 99 (In4) 3.87 -2.76 -2.68 -2.48 -2.85 0.82", "Zn 71 (4 O) 3.88 30.3 -25.7 -25.8 -27.2 0.72", "Zn 70 (5 O, was 4 O) 3.89 49.3 17.8 18.4 18.2 0.78", "O 164 (In3Zn) 4.00 1.51 -1.82 -1.78 1.89 0.95", "In 58 (6 O, was 5 O) 4.00 189 113 112 119 0.64"]}, "run_times": ["r²SCAN ground state, with core levels and field gradients, in VASP, 2 runs (177 to 178 atoms): 550 to 959 s each on 16 vCPUs (AMD EPYC, Intel Xeon).", "LAK ground state, with core levels and field gradients, in VASP (178 atoms): 600 s on 16 vCPUs (AMD EPYC).", "HSE06 ground state, with core levels and field gradients, in VASP (178 atoms): 2,335 s on 16 vCPUs (AMD EPYC)."]}